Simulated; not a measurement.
{"formula": "GaI3", "space_group": "P2_1/c", "property": "orbital make-up of the electronic states", "method": {"name": "r²SCAN+rVV10, with Löwdin's projections of the states", "program": "our DFT code", "known_error": "In our tests on 61 crystals, our DFT code and VASP agreed within 0.05 eV on a centre and 1 point on a share nine times in ten, but another choice of orbitals often changes a share by 10 to 60% of itself, and typically moves a centre by 0.1 eV, or by 0.3 for an early metal's d and 0.7 for a metal's p."}, "notes": ["Our DFT code projects the states on free atoms' orbitals, made orthogonal by Löwdin's method, and our own script averages over energy, so counts and shares are approximate.", "A shell's centre is the mean energy of the middle 80% of its filled states, over all its element's atoms, and its marks are the means around their 10% and 90% points. Its count includes its share of the bonds, so a formally empty shell has one too.", "Energies are from the valence-band top, and states are counted down to −17 eV. A shell may have gaps between its marks, so its centre is a mean and needn't be a level. Weight in a distant band can pull a mark far out, and the centre too.", "The shares of the highest filled and the lowest empty state are means over any states that are degenerate with them. Those within 0.3 eV can differ, since a flatter band nearby can outweigh that state.", "The rest of the states lies in shells that aren't named, such as most elements' outer s, or in no orbital, as between the atoms.", "These states are calculated without spin–orbit coupling, which would split I 5p.", "The remaining notes are on the crystal's structure and ground state.", "Only estimates put some other structures of this formula higher, so one may still be lower. They rest on stored DFT results in our DFT code's r²SCAN+D4, shifted by a fit to the scale of our DFT code's r²SCAN+rVV10. Only the shift depends on structures that a learned potential relaxed.", "In a crystal of molecules, the gap in r²SCAN+rVV10 was typically 35 to 45% narrower than by G₀W₀ in our tests.", "With spin–orbit coupling a gap in r²SCAN+rVV10 is usually too narrow, so it needn't be nearer the real one than the gap without."], "values": {"filled_shells": {"Ga 4s": {"electrons_per_atom": 1.1, "centre_eV": -6.8, "lower_mark_eV": -12.6, "upper_mark_eV": -5.0}, "Ga 4p": {"electrons_per_atom": 1.8, "centre_eV": null, "lower_mark_eV": null, "upper_mark_eV": -1.7}, "I 5p": {"electrons_per_atom": 5.1, "centre_eV": -1.53, "lower_mark_eV": -3.8, "upper_mark_eV": -0.3}}, "shares_within_0.3_eV_of_the_valence_band_top_percent": {"I 5p": 98, "Ga 4p": 1, "the rest": 1}, "shares_within_0.3_eV_of_the_conduction_band_bottom_percent": {"I 5p": 50, "Ga 4s": 39, "Ga 4p": 6, "the rest": 5}, "shares_of_the_highest_filled_state_percent": {"I 5p": 98, "Ga 4p": 1, "the rest": 1}, "shares_of_the_lowest_empty_state_percent": {"I 5p": 49, "Ga 4s": 40, "Ga 4p": 6, "the rest": 6}}, "structure": {"cell": {"a": 9.546, "b": 6.008, "c": 11.78, "beta": 107.75}, "sites": [["Ga", "4e", 0.1979, 0.0016, 0.0489], ["I", "4e", 0.0007, 0.7316, 0.3801], ["I", "4e", 0.3316, 0.2438, 0.4502], ["I", "4e", 0.3334, 0.7522, 0.7135]], "relaxed_in": "r²SCAN+rVV10", "starting_structure": "a measured one from the Crystallography Open Database"}, "ground_state": {"method": "r²SCAN+rVV10", "program": "our DFT code", "energy_above_hull_meV_per_atom": 0, "magnetic_order": "none"}, "notes_on_the_results": {"notes": ["Part of Ga 4p lies far down, among the s bands, which pull its lower mark down to −12.1 eV, and can pull its centre too, which comes out at −5.14 eV, so neither is given as a value."]}, "run_times": {"this_property": ["Our DFT code, r²SCAN+rVV10 single point with density of states (16 atoms, 36 k-points, 270-point k-mesh for the density of states): 97 s on 16 vCPUs (Intel Xeon)."]}}